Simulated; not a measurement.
{"formula": "CaSc2HfO6", "space_group": "R3", "property": "infrared spectrum", "method": {"name": "r²SCAN, from the harmonic vibrations at Γ and the Born charges", "program": "dft", "known_error": "In our tests of r²SCAN on 200 measured infrared and Raman lines of 41 crystals, half of the frequencies were within 1.6% and nine in ten within 7%, soft ones worst, but no intensity was compared with a measurement."}, "notes": ["By symmetry, the optical modes are 9A + 9E, seen in both Raman and infrared spectra.", "Only a few kinds of bond are examined in naming a mode's motion, so it may also stretch others.", "The lines are at their harmonic, transverse frequencies. Stability away from Γ wasn't calculated. Intensities are areas, averaged over directions and for a mole of the formula as it's written. A relative one has the largest as 100. Brackets give the direction of the field that is absorbed. Only the main shares of the kinetic energy are given.", "The values leave out spin–orbit coupling.", "The remaining notes are on the crystal's structure and ground state.", "The gap in r²SCAN is typically 20 to 30% too narrow, by our tests."], "structure": {"cell": {"a": 5.46, "c": 14.464}, "sites": [["Ca", "3a", 0, 0, 0], ["Sc", "3a", 0, 0, 0.2195], ["Sc", "3a", 0, 0, 0.7226], ["Hf", "3a", 0, 0, 0.5134], ["O", "9b", 0.02, 0.3501, 0.7888], ["O", "9b", 0.0764, 0.712, 0.2829]], "relaxed_in": "r²SCAN", "starting_structure": "a calculated one from the Alexandria database"}, "values": {"infrared_active_lines": 18, "strongest_line_cm-1": 327, "its_intensity_km_per_mol": 2035, "total_intensity_km_per_mol": 10367, "highest_polar_longitudinal_frequency_cm-1": 705, "lines": [{"frequency_cm-1": 162, "symmetry": "A (∥ c)", "relative_intensity": 0, "raman_active": true, "kinetic_energy": "Ca 39%, Hf 31%, Sc 27%"}, {"frequency_cm-1": 201, "symmetry": "E (⊥ c)", "relative_intensity": 2, "raman_active": true, "kinetic_energy": "Hf 44%, Sc 25%, Ca 22%"}, {"frequency_cm-1": 225, "symmetry": "A (∥ c)", "relative_intensity": 20, "raman_active": true, "kinetic_energy": "Ca 39%, O 28%, Sc 20%"}, {"frequency_cm-1": 247, "symmetry": "E (⊥ c)", "relative_intensity": 7, "raman_active": true, "kinetic_energy": "O 57%, Ca 28%"}, {"frequency_cm-1": 283, "symmetry": "E (⊥ c)", "relative_intensity": 28, "raman_active": true, "kinetic_energy": "O 42%, Sc 33%, Ca 23%"}, {"frequency_cm-1": 291, "symmetry": "A (∥ c)", "relative_intensity": 70, "raman_active": true, "kinetic_energy": "Sc 54%, O 44%", "motion": "stretches Sc–O"}, {"frequency_cm-1": 312, "symmetry": "E (⊥ c)", "relative_intensity": 80, "raman_active": true, "kinetic_energy": "O 49%, Sc 41%", "motion": "stretches Sc–O"}, {"frequency_cm-1": 327, "symmetry": "E (⊥ c)", "relative_intensity": 100, "raman_active": true, "kinetic_energy": "O 54%, Sc 36%"}, {"frequency_cm-1": 341, "symmetry": "A (∥ c)", "relative_intensity": 1, "raman_active": true, "kinetic_energy": "O 89%"}, {"frequency_cm-1": 351, "symmetry": "A (∥ c)", "relative_intensity": 0, "raman_active": true, "kinetic_energy": "Sc 57%, O 28%"}, {"frequency_cm-1": 409, "symmetry": "E (⊥ c)", "relative_intensity": 68, "raman_active": true, "kinetic_energy": "O 92%", "motion": "stretches Sc–O and Hf–O"}, {"frequency_cm-1": 419, "symmetry": "A (∥ c)", "relative_intensity": 47, "raman_active": true, "kinetic_energy": "O 91%", "motion": "stretches Sc–O"}, {"frequency_cm-1": 440, "symmetry": "E (⊥ c)", "relative_intensity": 44, "raman_active": true, "kinetic_energy": "O 79%, Sc 19%", "motion": "stretches Sc–O"}, {"frequency_cm-1": 458, "symmetry": "A (∥ c)", "relative_intensity": 10, "raman_active": true, "kinetic_energy": "O 94%", "motion": "stretches Hf–O"}, {"frequency_cm-1": 494, "symmetry": "E (⊥ c)", "relative_intensity": 24, "raman_active": true, "kinetic_energy": "O 96%", "motion": "stretches Sc–O and Hf–O"}, {"frequency_cm-1": 536, "symmetry": "E (⊥ c)", "relative_intensity": 4, "raman_active": true, "kinetic_energy": "O 98%", "motion": "stretches Sc–O and Hf–O"}, {"frequency_cm-1": 637, "symmetry": "A (∥ c)", "relative_intensity": 3, "raman_active": true, "kinetic_energy": "O 100%", "motion": "stretches Hf–O"}, {"frequency_cm-1": 664, "symmetry": "A (∥ c)", "relative_intensity": 0, "raman_active": true, "kinetic_energy": "O 99%", "motion": "stretches Sc–O"}]}, "ground_state": {"method": "r²SCAN", "program": "dft", "energy_above_hull_meV_per_atom": 49, "magnetic_order": "none"}, "notes_on_the_results": {"notes": ["The Born charges, as means over directions and each element's atoms, are 2.50 for Ca, 3.90 for Sc, 4.80 for Hf and −2.52 for O. A line's dipole needn't follow from the mean Born charges, since their principal values run from 3.04 to 4.35 for Sc and from −3.47 to −1.53 for O."]}, "run_times": {"this_property": ["r²SCAN DFPT Γ-point phonons, permittivity and Born charges with their ground state (10 atoms, 98 k-points, further k-points of its own for the field's response): 53 s on 16 vCPUs (Intel Xeon)."]}}